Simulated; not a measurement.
{"formula": "Rb2ZrBr2Cl4", "space_group": "I4/mmm", "property": "relaxed structure and formation energy", "method": {"name": "r²SCAN+rVV10", "program": "dft"}, "notes": ["A learned potential took the relaxation's first steps, and DFT finished it. No distortion of lower symmetry was looked for, except any that an order of spins or orbitals brings, so the crystal may be unstable against one.", "The hull is built from a list of measured and predicted phases of these elements, in the same method. Most of those were relaxed by a learned potential and then loosely by DFT, which in a few left the potential's cell as it was.", "In our tests the cohesive energies of 22 transition metals missed by 0.4 eV per atom on average, and a compound carries its elements' errors in proportion.", "The formation energy is relative to bcc Rb, ω-Zr (lower in r²SCAN+rVV10 than its usual form), solid Br₂ and Cl₂ molecules.", "Our list of phases has no other structure of this formula, so none was compared.", "The gap of a halide in r²SCAN+rVV10 is typically 25 to 35% too narrow, by our tests."], "structure": {"cell": {"a": 7.214, "c": 10.352}, "sites": [["Rb", "4d", 0, 0.5, 0.25], ["Zr", "2a", 0, 0, 0], ["Br", "4e", 0, 0, 0.2545], ["Cl", "8h", 0.2415, 0.2415, 0]], "relaxed_in": "r²SCAN+rVV10", "before_relaxation": {"source": "a calculated one from the Alexandria database", "space_group": "C2/m", "cell": {"a": 13.029, "b": 7.503, "c": 7.544, "beta": 124.12}, "sites": [["Rb", "4i", 0.2528, 0, 0.769], ["Zr", "2a", 0, 0, 0], ["Br", "4i", 0.2446, 0, 0.2863], ["Cl", "8j", 0.0237, 0.2344, 0.7922]]}}, "values": {"formation_energy_eV_per_atom": -2.183, "energy_above_hull_meV_per_atom": 3, "cohesive_energy_eV_per_atom": 3.94, "band_gap_eV": 3.44, "gap_is_direct": true, "least_direct_gap_eV": 3.44, "density_g_per_cm3": 3.48, "volume_Å3_per_atom": 29.93, "magnetic_order": "none", "dimensions_of_bonding": 3, "is_polar": false, "nearest_neighbours_Å": {"Zr–Cl": 2.46, "Zr–Br": 2.63, "Rb–Br": 3.61}, "neighbours": {"Rb": "4 Br at 3.61 Å and 8 Cl at 3.63 Å [RbBr₄Cl₈ cuboctahedron]", "Zr": "4 Cl at 2.46 Å and 2 Br at 2.63 Å [ZrCl₄Br₂ octahedron]", "Br": "1 Zr at 2.63 Å and 4 Rb at 3.61 Å", "Cl": "1 Zr at 2.46 Å and 4 Rb at 3.63 Å"}, "lowest_mixture_of_other_formulas": [{"formula": "Rb2ZrCl6", "space_group": "Fm-3m", "share_of_atoms": 0.667, "formation_energy_eV_per_atom": -2.348, "structure_is_from": "the Materials Project"}, {"formula": "Rb2ZrBr6", "space_group": "Fm-3m", "share_of_atoms": 0.333, "formation_energy_eV_per_atom": -1.861, "structure_is_by_analogy": true}], "energy_above_that_mixture_meV_per_atom": 3}, "measured": ["Measured on Rb2ZrCl4Br2 (alloy, Fm-3m): optical gap 3.78 eV (optical band gap)."], "notes_on_the_results": {"notes": ["The crystal's relaxation began in space group C2/m with 9 atoms in the primitive cell, and ended within 0.03 Å of the higher symmetry of space group I4/mmm.", "No moments survive from a start with parallel spins.", "The band gap is direct, at Γ."], "on_the_method": {"known_error": "On compounds with a large volume per atom in our tests, it missed measured formation enthalpies by 0.06 eV per atom and volumes by 1.7% on average. Its competing phases and elements may have used any of our builds. Put on one zero, their energies agreed within 0.13 meV per atom in nine of ten, but about one magnetic run in fifty ended in another state."}}, "run_times": {"relaxation_and_ground_state": ["The learned potential PET-MAD, first guess at the structure, which DFT may not use (9 atoms): 20 s on 4 vCPUs (AMD EPYC).", "r²SCAN+rVV10 single point (9 atoms, 3×3×3 k-mesh, spin-polarised): 16 s on 4 vCPUs (Intel Xeon).", "r²SCAN+rVV10 relaxation (9 atoms, 3×3×3 k-mesh, 8 steps): 25 s on 4 vCPUs (Intel Xeon).", "r²SCAN+rVV10 relaxation, 2 runs (9 atoms): 8 s (48 k-points, 5 steps) and 12 s (5×5×5 k-mesh, 2 steps) on 16 vCPUs (Intel Xeon).", "r²SCAN+rVV10 single point with band energies (9 atoms, 48 k-points, bands at 88 k-points): 10 s on 16 vCPUs (Intel Xeon).", "r²SCAN+rVV10 single point with band energies (9 atoms, 48 k-points, bands at 5 k-points): 10 s on 4 vCPUs (Intel Xeon).", "Together these used 13 vCPU-minutes."]}}